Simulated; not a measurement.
{"formula": "ScMn2Ni9", "space_group": "P4/mmm", "property": "magnetic ground state among collinear orders", "method": {"name": "r²SCAN", "program": "dft", "known_error": "On metals of V to Ni other than oxides and halides in our tests, it told rightly whether a magnet has a net moment or is an antiferromagnet in 82 of 96, made strong magnets' net moments 14% too large on average, and gave moments to 13 of 22 that have no magnetic order. Its competing phases and elements may have used any of our builds. Put on one zero, their energies agreed within 0.13 meV per atom in nine of ten, but about one magnetic run in fifty ended in another state."}, "notes": ["The moments are spins alone, and a site's is that within a sphere whose radius is about 0.4 of its atom's shortest bond.", "A label such as Ni1 counts that element's sites, in the structure's order.", "Moments that are too large can reverse the polarisation's sign, as they do in iron.", "In our tests r²SCAN made most magnetic metals' net moments too large, a few by over half. A weak moment can be several times too large, and even a large one may not be real."], "caution": "Some of these results are doubtful; see the notes after them.", "structure": {"cell": {"a": 3.595, "c": 10.758}, "sites": [["Sc", "1a", 0, 0, 0], ["Mn", "2g", 0, 0, 0.3386], ["Ni", "1c", 0.5, 0.5, 0], ["Ni", "2e", 0, 0.5, 0.5], ["Ni", "2h", 0.5, 0.5, 0.3367], ["Ni", "4i", 0, 0.5, 0.1763]], "relaxed_in": "r²SCAN", "starting_structure": "a calculated one from the Alexandria database"}, "values": {"magnetic_order": "ferromagnetic", "kind_of_order_is_decided_in_this_method": true, "net_moment_μB_per_formula_unit": 11.49, "magnetisation_T": 0.96, "site_moments_μB": {"Sc": -0.15, "Mn": 3.56, "Ni1": 0.26, "Ni2": 0.76, "Ni3": 0.69, "Ni4": 0.52}, "spin_polarisation_at_fermi_level_percent": -13, "list_of_orders": [{"order": "parallel spins", "energy_meV_per_magnetic_atom": 0}, {"order": "spins opposed in none of the Mn–Mn pairs at 3.47 Å, none at 3.60 Å and all at 7.29 Å", "energy_meV_per_magnetic_atom": 4.1}, {"order": "spins opposed in none of the Mn–Mn pairs at 3.47 Å, 1/4 at 3.60 Å and none at 7.29 Å", "energy_meV_per_magnetic_atom": 40}, {"order": "spins opposed in all of the Mn–Mn pairs at 3.47 Å, none at 3.60 Å and none at 7.29 Å", "energy_meV_per_magnetic_atom": 44}]}, "ground_state": {"method": "r²SCAN", "program": "dft", "energy_above_hull_meV_per_atom": 30}, "notes_on_the_results": {"notes": ["By their coarse meshes of k-points, the list's energies can be several meV off.", "The polarisation is averaged over about 0.1 eV, and is negative since it favours the minority spin.", "This is the lowest state found from 14 collinear starts. The list's distances and energies, per magnetic atom, are from rougher runs with fewer k-points, on the structure relaxed from parallel spins. With the two compared states relaxed and with the full k-points, the best other state lies 4.9 meV per magnetic atom higher. The list leaves out further states, from +53 up. The atoms that count as magnetic here are all of the Mn and 8/9 of the Ni."]}}